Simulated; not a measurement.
{"formula": "C12H12N10O10S2Zn", "space_group": "P-1", "property": "infrared spectrum", "method": {"name": "r²SCAN+rVV10, from the harmonic vibrations at Γ and the Born charges, with the response to a field in r²SCAN", "program": "dft", "known_error": "In our tests of r²SCAN on 200 measured infrared and Raman lines of 41 crystals, half of the frequencies were within 1.6% and nine in ten within 7%, soft ones worst, but no intensity was compared with a measurement."}, "notes": ["By symmetry, the optical modes are 69Ag, seen in Raman spectra alone; and 69Au, seen in infrared spectra alone.", "Only a few kinds of bond are examined in naming a mode's motion, so it may also stretch others.", "The lines are at their harmonic, transverse frequencies. Stability away from Γ wasn't calculated. Intensities are areas, averaged over directions and for a mole of the formula as it's written. A relative one has the largest as 100, and is null where symmetry forbids the line. Only the main shares of the kinetic energy are given.", "Harmonic stretches of bonds to H lie several per cent above the real ones.", "The remaining notes are on the crystal's structure and ground state.", "The gap in r²SCAN+rVV10 is typically 20 to 30% too narrow, by our tests."], "caution": "Some of these results are doubtful; see the notes after them.", "structure": {"cell": {"a": 6.534, "b": 8.744, "c": 9.95, "alpha": 64.37, "beta": 77.02, "gamma": 82.52}, "sites": [["Zn", "1a", 0, 0, 0], ["C", "2i", 0.0341, 0.3672, 0.7294], ["C", "2i", 0.1604, 0.5018, 0.6577], ["C", "2i", 0.163, 1.0003, 0.6709], ["C", "2i", 0.2664, 0.7831, 0.8574], ["C", "2i", 0.2701, 0.3131, 0.8686], ["C", "2i", 0.2847, 0.9034, 0.6057], ["O", "2i", 0.2851, 0.9183, 0.0902], ["O", "2i", 0.3224, 0.0732, 0.2052], ["O", "2i", 0.3487, 0.7985, 0.3193], ["O", "2i", 0.3911, 0.3513, 0.4344], ["O", "2i", 0.4047, 0.4773, 0.1538], ["N", "2i", 0.1048, 0.2512, 0.859], ["N", "2i", 0.1526, 0.9243, 0.8263], ["N", "2i", 0.3106, 0.4666, 0.7474], ["N", "2i", 0.319, 0.9314, 0.2064], ["N", "2i", 0.352, 0.7649, 0.7263], ["H", "2i", 0.1042, 0.6551, 0.3008], ["H", "2i", 0.0844, 0.1208, 0.6159], ["H", "2i", 0.1649, 0.6148, 0.5534], ["H", "2i", 0.2956, 0.6934, 0.9674], ["H", "2i", 0.3303, 0.9152, 0.4904], ["H", "2i", 0.3626, 0.2546, 0.9567], ["S", "2i", 0.4985, 0.5971, 0.717]], "relaxed_in": "r²SCAN+rVV10", "starting_structure": "a measured one from the Crystallography Open Database"}, "values": {"infrared_active_lines": 69, "strongest_line_cm-1": 1318, "its_intensity_km_per_mol": 1946, "total_intensity_km_per_mol": 13698, "highest_polar_longitudinal_frequency_cm-1": 3273, "lines": [{"frequency_cm-1": 48, "symmetry": "Ag", "relative_intensity": null, "raman_active": true, "kinetic_energy": "O 40%, C 23%, N 22%"}, {"frequency_cm-1": 69, "symmetry": "Ag", "relative_intensity": null, "raman_active": true, "kinetic_energy": "O 51%, N 28%, C 20%"}, {"frequency_cm-1": 71, "symmetry": "Ag", "relative_intensity": null, "raman_active": true, "kinetic_energy": "O 39%, N 29%, C 26%"}, {"frequency_cm-1": 72, "symmetry": "Au", "relative_intensity": 0, "raman_active": false, "kinetic_energy": "O 49%, C 20%"}, {"frequency_cm-1": 75, "symmetry": "Au", "relative_intensity": 0, "raman_active": false, "kinetic_energy": "O 35%, C 32%", "motion": "turns C₆H₆O₂N₄S groups"}, {"frequency_cm-1": 84, "symmetry": "Ag", "relative_intensity": null, "raman_active": true, "kinetic_energy": "O 31%, C 27%, N 21%", "motion": "shifts C₆H₆O₂N₄S groups"}, {"frequency_cm-1": 86, "symmetry": "Au", "relative_intensity": 2, "raman_active": false, "kinetic_energy": "O 64%, N 19%", "motion": "shifts NO₃ groups"}, {"frequency_cm-1": 92, "symmetry": "Ag", "relative_intensity": null, "raman_active": true, "kinetic_energy": "O 64%, C 18%"}, {"frequency_cm-1": 92, "symmetry": "Au", "relative_intensity": 0, "raman_active": false, "kinetic_energy": "O 60%, C 24%", "motion": "turns NO₃ groups"}, {"frequency_cm-1": 102, "symmetry": "Ag", "relative_intensity": null, "raman_active": true, "kinetic_energy": "O 52%, N 18%, C 15%"}, {"frequency_cm-1": 109, "symmetry": "Au", "relative_intensity": 0, "raman_active": false, "kinetic_energy": "C 41%, O 40%"}, {"frequency_cm-1": 111, "symmetry": "Au", "relative_intensity": 1, "raman_active": false, "kinetic_energy": "O 39%, C 25%, N 19%"}, {"frequency_cm-1": 115, "symmetry": "Ag", "relative_intensity": null, "raman_active": true, "kinetic_energy": "O 50%, C 25%, N 21%"}, {"frequency_cm-1": 119, "symmetry": "Ag", "relative_intensity": null, "raman_active": true, "kinetic_energy": "C 40%, O 37%"}, {"frequency_cm-1": 126, "symmetry": "Au", "relative_intensity": 2, "raman_active": false, "kinetic_energy": "O 37%, C 21%, Zn 20%"}, {"frequency_cm-1": 127, "symmetry": "Ag", "relative_intensity": null, "raman_active": true, "kinetic_energy": "O 78%", "motion": "turns NO₃ groups"}, {"frequency_cm-1": 127, "symmetry": "Au", "relative_intensity": 0, "raman_active": false, "kinetic_energy": "O 58%, C 20%"}, {"frequency_cm-1": 133, "symmetry": "Ag", "relative_intensity": null, "raman_active": true, "kinetic_energy": "O 60%, N 18%, C 16%"}, {"frequency_cm-1": 136, "symmetry": "Au", "relative_intensity": 0, "raman_active": false, "kinetic_energy": "O 46%, N 24%, C 23%"}, {"frequency_cm-1": 140, "symmetry": "Au", "relative_intensity": 4, "raman_active": false, "kinetic_energy": "O 64%, N 17%"}, {"frequency_cm-1": 142, "symmetry": "Ag", "relative_intensity": null, "raman_active": true, "kinetic_energy": "C 38%, O 36%, N 17%"}, {"frequency_cm-1": 147, "symmetry": "Au", "relative_intensity": 0, "raman_active": false, "kinetic_energy": "C 35%, O 29%"}, {"frequency_cm-1": 147, "symmetry": "Ag", "relative_intensity": null, "raman_active": true, "kinetic_energy": "C 57%, N 16%", "motion": "bends C₆H₆O₂N₄S groups"}, {"frequency_cm-1": 159, "symmetry": "Ag", "relative_intensity": null, "raman_active": true, "kinetic_energy": "O 43%, C 26%, N 25%"}, {"frequency_cm-1": 177, "symmetry": "Au", "relative_intensity": 3, "raman_active": false, "kinetic_energy": "Zn 57%"}, {"frequency_cm-1": 184, "symmetry": "Ag", "relative_intensity": null, "raman_active": true, "kinetic_energy": "N 46%, C 35%", "motion": "bends C₆H₆O₂N₄S groups"}, {"frequency_cm-1": 192, "symmetry": "Au", "relative_intensity": 7, "raman_active": false, "kinetic_energy": "N 36%, Zn 35%, C 18%"}, {"frequency_cm-1": 199, "symmetry": "Au", "relative_intensity": 0, "raman_active": false, "kinetic_energy": "N 40%, C 27%", "motion": "bends C₆H₆O₂N₄S groups"}, {"frequency_cm-1": 199, "symmetry": "Ag", "relative_intensity": null, "raman_active": true, "kinetic_energy": "N 44%, C 38%", "motion": "bends C₆H₆O₂N₄S groups"}, {"frequency_cm-1": 202, "symmetry": "Au", "relative_intensity": 0, "raman_active": false, "kinetic_energy": "Zn 37%, N 23%, C 22%"}, {"frequency_cm-1": 229, "symmetry": "Ag", "relative_intensity": null, "raman_active": true, "kinetic_energy": "O 43%, C 26%, N 22%", "motion": "bends C₆H₆O₂N₄S groups"}, {"frequency_cm-1": 233, "symmetry": "Au", "relative_intensity": 6, "raman_active": false, "kinetic_energy": "O 44%, N 18%, C 17%"}, {"frequency_cm-1": 234, "symmetry": "Au", "relative_intensity": 2, "raman_active": false, "kinetic_energy": "O 39%, C 24%, N 19%", "motion": "bends C₆H₆O₂N₄S groups"}, {"frequency_cm-1": 236, "symmetry": "Ag", "relative_intensity": null, "raman_active": true, "kinetic_energy": "C 36%, N 32%, O 20%", "motion": "bends C₆H₆O₂N₄S groups"}, {"frequency_cm-1": 247, "symmetry": "Ag", "relative_intensity": null, "raman_active": true, "kinetic_energy": "O 89%", "motion": "turns NO₃ groups"}, {"frequency_cm-1": 250, "symmetry": "Au", "relative_intensity": 2, "raman_active": false, "kinetic_energy": "O 46%, C 22%, N 16%"}, {"frequency_cm-1": 337, "symmetry": "Au", "relative_intensity": 0, "raman_active": false, "kinetic_energy": "N 40%, C 31%, O 20%", "motion": "bends C₆H₆O₂N₄S groups"}, {"frequency_cm-1": 341, "symmetry": "Ag", "relative_intensity": null, "raman_active": true, "kinetic_energy": "N 42%, C 31%, O 19%", "motion": "bends C₆H₆O₂N₄S groups"}, {"frequency_cm-1": 360, "symmetry": "Ag", "relative_intensity": null, "raman_active": true, "kinetic_energy": "O 42%, C 36%", "motion": "bends C₆H₆O₂N₄S groups"}, {"frequency_cm-1": 365, "symmetry": "Au", "relative_intensity": 0, "raman_active": false, "kinetic_energy": "O 40%, C 38%", "motion": "bends C₆H₆O₂N₄S groups"}, {"frequency_cm-1": 375, "symmetry": "Ag", "relative_intensity": null, "raman_active": true, "kinetic_energy": "C 35%, O 30%, N 27%", "motion": "bends C₆H₆O₂N₄S groups"}, {"frequency_cm-1": 378, "symmetry": "Au", "relative_intensity": 0, "raman_active": false, "kinetic_energy": "C 36%, O 29%, N 27%", "motion": "bends C₆H₆O₂N₄S groups"}, {"frequency_cm-1": 385, "symmetry": "Au", "relative_intensity": 0, "raman_active": false, "kinetic_energy": "O 43%, C 29%, N 20%", "motion": "bends C₆H₆O₂N₄S groups"}, {"frequency_cm-1": 386, "symmetry": "Ag", "relative_intensity": null, "raman_active": true, "kinetic_energy": "O 45%, C 31%, N 18%", "motion": "bends C₆H₆O₂N₄S groups"}, {"frequency_cm-1": 501, "symmetry": "Ag", "relative_intensity": null, "raman_active": true, "kinetic_energy": "O 34%, C 25%, S 22%", "motion": "bends C₆H₆O₂N₄S groups"}, {"frequency_cm-1": 504, "symmetry": "Au", "relative_intensity": 0, "raman_active": false, "kinetic_energy": "O 34%, C 26%, S 22%", "motion": "bends C₆H₆O₂N₄S groups"}, {"frequency_cm-1": 572, "symmetry": "Ag", "relative_intensity": null, "raman_active": true, "kinetic_energy": "S 46%, O 39%", "motion": "bends C₆H₆O₂N₄S groups"}, {"frequency_cm-1": 574, "symmetry": "Au", "relative_intensity": 14, "raman_active": false, "kinetic_energy": "S 45%, O 38%", "motion": "bends C₆H₆O₂N₄S groups"}, {"frequency_cm-1": 593, "symmetry": "Ag", "relative_intensity": null, "raman_active": true, "kinetic_energy": "S 38%, C 29%", "motion": "bends C₆H₆O₂N₄S groups"}, {"frequency_cm-1": 596, "symmetry": "Au", "relative_intensity": 28, "raman_active": false, "kinetic_energy": "S 35%, C 32%", "motion": "bends C₆H₆O₂N₄S groups"}, {"frequency_cm-1": 627, "symmetry": "Au", "relative_intensity": 46, "raman_active": false, "kinetic_energy": "N 34%, S 26%, C 20%", "motion": "bends C₆H₆O₂N₄S groups"}, {"frequency_cm-1": 630, "symmetry": "Ag", "relative_intensity": null, "raman_active": true, "kinetic_energy": "N 39%, C 24%, S 18%", "motion": "bends C₆H₆O₂N₄S groups"}, {"frequency_cm-1": 633, "symmetry": "Au", "relative_intensity": 15, "raman_active": false, "kinetic_energy": "N 43%, C 31%", "motion": "bends C₆H₆O₂N₄S groups"}, {"frequency_cm-1": 636, "symmetry": "Ag", "relative_intensity": null, "raman_active": true, "kinetic_energy": "N 37%, C 33%", "motion": "bends C₆H₆O₂N₄S groups"}, {"frequency_cm-1": 661, "symmetry": "Ag", "relative_intensity": null, "raman_active": true, "kinetic_energy": "N 42%, C 37%, H 20%", "motion": "bends C₆H₆O₂N₄S groups"}, {"frequency_cm-1": 662, "symmetry": "Au", "relative_intensity": 7, "raman_active": false, "kinetic_energy": "N 43%, C 35%, H 21%", "motion": "bends C₆H₆O₂N₄S groups"}, {"frequency_cm-1": 668, "symmetry": "Au", "relative_intensity": 2, "raman_active": false, "kinetic_energy": "C 42%, N 40%, H 17%", "motion": "bends C₆H₆O₂N₄S groups"}, {"frequency_cm-1": 669, "symmetry": "Ag", "relative_intensity": null, "raman_active": true, "kinetic_energy": "N 43%, C 38%, H 19%", "motion": "bends C₆H₆O₂N₄S groups"}, {"frequency_cm-1": 704, "symmetry": "Ag", "relative_intensity": null, "raman_active": true, "kinetic_energy": "O 92%", "motion": "bends NO₃ groups"}, {"frequency_cm-1": 705, "symmetry": "Au", "relative_intensity": 0, "raman_active": false, "kinetic_energy": "O 92%", "motion": "bends NO₃ groups"}, {"frequency_cm-1": 727, "symmetry": "Au", "relative_intensity": 0, "raman_active": false, "kinetic_energy": "O 94%", "motion": "bends NO₃ groups"}, {"frequency_cm-1": 727, "symmetry": "Ag", "relative_intensity": null, "raman_active": true, "kinetic_energy": "O 93%", "motion": "bends NO₃ groups"}, {"frequency_cm-1": 757, "symmetry": "Au", "relative_intensity": 6, "raman_active": false, "kinetic_energy": "H 79%, C 21%", "motion": "bends C₆H₆O₂N₄S groups"}, {"frequency_cm-1": 757, "symmetry": "Ag", "relative_intensity": null, "raman_active": true, "kinetic_energy": "H 78%, C 21%", "motion": "bends C₆H₆O₂N₄S groups"}, {"frequency_cm-1": 776, "symmetry": "Au", "relative_intensity": 9, "raman_active": false, "kinetic_energy": "H 81%, C 18%", "motion": "bends C₆H₆O₂N₄S groups"}, {"frequency_cm-1": 792, "symmetry": "Ag", "relative_intensity": null, "raman_active": true, "kinetic_energy": "H 80%, C 17%", "motion": "bends C₆H₆O₂N₄S groups"}, {"frequency_cm-1": 827, "symmetry": "Au", "relative_intensity": 2, "raman_active": false, "kinetic_energy": "N 76%, O 23%", "motion": "bends NO₃ groups"}, {"frequency_cm-1": 827, "symmetry": "Ag", "relative_intensity": null, "raman_active": true, "kinetic_energy": "N 72%, O 22%", "motion": "bends NO₃ groups"}, {"frequency_cm-1": 849, "symmetry": "Ag", "relative_intensity": null, "raman_active": true, "kinetic_energy": "H 70%, C 24%", "motion": "bends C₆H₆O₂N₄S groups"}, {"frequency_cm-1": 850, "symmetry": "Au", "relative_intensity": 6, "raman_active": false, "kinetic_energy": "H 71%, C 25%", "motion": "bends C₆H₆O₂N₄S groups"}, {"frequency_cm-1": 852, "symmetry": "Au", "relative_intensity": 5, "raman_active": false, "kinetic_energy": "H 73%, C 23%", "motion": "bends C₆H₆O₂N₄S groups"}, {"frequency_cm-1": 853, "symmetry": "Ag", "relative_intensity": null, "raman_active": true, "kinetic_energy": "H 72%, C 23%", "motion": "bends C₆H₆O₂N₄S groups"}, {"frequency_cm-1": 891, "symmetry": "Ag", "relative_intensity": null, "raman_active": true, "kinetic_energy": "H 76%, C 23%", "motion": "bends C₆H₆O₂N₄S groups"}, {"frequency_cm-1": 895, "symmetry": "Au", "relative_intensity": 1, "raman_active": false, "kinetic_energy": "H 75%, C 24%", "motion": "bends C₆H₆O₂N₄S groups"}, {"frequency_cm-1": 927, "symmetry": "Ag", "relative_intensity": null, "raman_active": true, "kinetic_energy": "H 74%, C 23%", "motion": "bends C₆H₆O₂N₄S groups"}, {"frequency_cm-1": 929, "symmetry": "Au", "relative_intensity": 2, "raman_active": false, "kinetic_energy": "H 70%, C 24%", "motion": "bends C₆H₆O₂N₄S groups"}, {"frequency_cm-1": 936, "symmetry": "Ag", "relative_intensity": null, "raman_active": true, "kinetic_energy": "C 45%, N 44%", "motion": "bends C₆H₆O₂N₄S groups"}, {"frequency_cm-1": 939, "symmetry": "Au", "relative_intensity": 10, "raman_active": false, "kinetic_energy": "C 44%, N 43%", "motion": "bends C₆H₆O₂N₄S groups"}, {"frequency_cm-1": 946, "symmetry": "Ag", "relative_intensity": null, "raman_active": true, "kinetic_energy": "C 47%, N 43%", "motion": "bends C₆H₆O₂N₄S groups"}, {"frequency_cm-1": 948, "symmetry": "Au", "relative_intensity": 3, "raman_active": false, "kinetic_energy": "C 44%, N 41%", "motion": "bends C₆H₆O₂N₄S groups"}, {"frequency_cm-1": 998, "symmetry": "Ag", "relative_intensity": null, "raman_active": true, "kinetic_energy": "C 65%, N 19%"}, {"frequency_cm-1": 1001, "symmetry": "Au", "relative_intensity": 0, "raman_active": false, "kinetic_energy": "C 64%, N 20%"}, {"frequency_cm-1": 1014, "symmetry": "Ag", "relative_intensity": null, "raman_active": true, "kinetic_energy": "C 72%"}, {"frequency_cm-1": 1014, "symmetry": "Au", "relative_intensity": 0, "raman_active": false, "kinetic_energy": "C 71%"}, {"frequency_cm-1": 1063, "symmetry": "Ag", "relative_intensity": null, "raman_active": true, "kinetic_energy": "H 42%, N 24%, O 22%"}, {"frequency_cm-1": 1064, "symmetry": "Au", "relative_intensity": 13, "raman_active": false, "kinetic_energy": "O 89%", "motion": "stretches N–O symmetrically"}, {"frequency_cm-1": 1065, "symmetry": "Ag", "relative_intensity": null, "raman_active": true, "kinetic_energy": "O 73%", "motion": "stretches N–O symmetrically"}, {"frequency_cm-1": 1068, "symmetry": "Au", "relative_intensity": 48, "raman_active": false, "kinetic_energy": "H 54%, N 26%", "motion": "bends C₆H₆O₂N₄S groups"}, {"frequency_cm-1": 1086, "symmetry": "Au", "relative_intensity": 19, "raman_active": false, "kinetic_energy": "H 58%, N 21%, C 20%", "motion": "bends C₆H₆O₂N₄S groups"}, {"frequency_cm-1": 1087, "symmetry": "Ag", "relative_intensity": null, "raman_active": true, "kinetic_energy": "H 60%, N 22%, C 16%", "motion": "bends C₆H₆O₂N₄S groups"}, {"frequency_cm-1": 1126, "symmetry": "Ag", "relative_intensity": null, "raman_active": true, "kinetic_energy": "H 54%, C 32%", "motion": "bends C₆H₆O₂N₄S groups"}, {"frequency_cm-1": 1129, "symmetry": "Au", "relative_intensity": 2, "raman_active": false, "kinetic_energy": "H 57%, C 32%", "motion": "bends C₆H₆O₂N₄S groups"}, {"frequency_cm-1": 1131, "symmetry": "Au", "relative_intensity": 4, "raman_active": false, "kinetic_energy": "H 54%, C 32%", "motion": "bends C₆H₆O₂N₄S groups"}, {"frequency_cm-1": 1140, "symmetry": "Ag", "relative_intensity": null, "raman_active": true, "kinetic_energy": "H 51%, C 31%, N 16%"}, {"frequency_cm-1": 1178, "symmetry": "Ag", "relative_intensity": null, "raman_active": true, "kinetic_energy": "N 54%, H 26%, C 19%"}, {"frequency_cm-1": 1179, "symmetry": "Au", "relative_intensity": 33, "raman_active": false, "kinetic_energy": "N 58%, H 21%, C 19%"}, {"frequency_cm-1": 1182, "symmetry": "Au", "relative_intensity": 0, "raman_active": false, "kinetic_energy": "N 45%, C 21%, O 17%"}, {"frequency_cm-1": 1185, "symmetry": "Ag", "relative_intensity": null, "raman_active": true, "kinetic_energy": "N 42%, O 22%, C 20%"}, {"frequency_cm-1": 1223, "symmetry": "Au", "relative_intensity": 47, "raman_active": false, "kinetic_energy": "O 54%, S 21%", "motion": "stretches S–O symmetrically"}, {"frequency_cm-1": 1227, "symmetry": "Ag", "relative_intensity": null, "raman_active": true, "kinetic_energy": "O 49%, S 20%, N 18%", "motion": "stretches S–O symmetrically"}, {"frequency_cm-1": 1266, "symmetry": "Ag", "relative_intensity": null, "raman_active": true, "kinetic_energy": "H 63%, N 32%", "motion": "bends C₆H₆O₂N₄S groups"}, {"frequency_cm-1": 1269, "symmetry": "Au", "relative_intensity": 1, "raman_active": false, "kinetic_energy": "H 59%, N 36%", "motion": "bends C₆H₆O₂N₄S groups"}, {"frequency_cm-1": 1276, "symmetry": "Ag", "relative_intensity": null, "raman_active": true, "kinetic_energy": "H 68%, N 28%", "motion": "bends C₆H₆O₂N₄S groups"}, {"frequency_cm-1": 1279, "symmetry": "Au", "relative_intensity": 2, "raman_active": false, "kinetic_energy": "H 67%, N 29%", "motion": "bends C₆H₆O₂N₄S groups"}, {"frequency_cm-1": 1304, "symmetry": "Ag", "relative_intensity": null, "raman_active": true, "kinetic_energy": "C 44%, N 37%, H 19%", "motion": "stretches C–N"}, {"frequency_cm-1": 1305, "symmetry": "Au", "relative_intensity": 12, "raman_active": false, "kinetic_energy": "C 42%, N 35%, H 22%", "motion": "stretches C–N"}, {"frequency_cm-1": 1315, "symmetry": "Ag", "relative_intensity": null, "raman_active": true, "kinetic_energy": "C 43%, N 40%", "motion": "stretches C–N antisymmetrically"}, {"frequency_cm-1": 1315, "symmetry": "Au", "relative_intensity": 4, "raman_active": false, "kinetic_energy": "C 44%, N 39%, H 15%", "motion": "stretches C–N"}, {"frequency_cm-1": 1318, "symmetry": "Au", "relative_intensity": 100, "raman_active": false, "kinetic_energy": "N 67%, O 30%", "motion": "stretches N–O antisymmetrically"}, {"frequency_cm-1": 1337, "symmetry": "Ag", "relative_intensity": null, "raman_active": true, "kinetic_energy": "N 67%, O 29%", "motion": "stretches N–O antisymmetrically"}, {"frequency_cm-1": 1370, "symmetry": "Ag", "relative_intensity": null, "raman_active": true, "kinetic_energy": "C 39%, N 33%, H 27%", "motion": "stretches C–N"}, {"frequency_cm-1": 1372, "symmetry": "Au", "relative_intensity": 2, "raman_active": false, "kinetic_energy": "C 39%, N 34%, H 26%", "motion": "stretches C–N"}, {"frequency_cm-1": 1374, "symmetry": "Ag", "relative_intensity": null, "raman_active": true, "kinetic_energy": "C 40%, N 34%, H 25%", "motion": "stretches C–N"}, {"frequency_cm-1": 1375, "symmetry": "Au", "relative_intensity": 0, "raman_active": false, "kinetic_energy": "C 40%, N 34%, H 26%", "motion": "stretches C–N"}, {"frequency_cm-1": 1443, "symmetry": "Ag", "relative_intensity": null, "raman_active": true, "kinetic_energy": "N 62%, O 30%", "motion": "stretches N–O antisymmetrically"}, {"frequency_cm-1": 1444, "symmetry": "Au", "relative_intensity": 81, "raman_active": false, "kinetic_energy": "N 54%, O 32%", "motion": "stretches N–O antisymmetrically"}, {"frequency_cm-1": 1459, "symmetry": "Au", "relative_intensity": 31, "raman_active": false, "kinetic_energy": "O 48%, S 38%", "motion": "stretches S–O antisymmetrically"}, {"frequency_cm-1": 1471, "symmetry": "Ag", "relative_intensity": null, "raman_active": true, "kinetic_energy": "O 50%, S 42%", "motion": "stretches S–O antisymmetrically"}, {"frequency_cm-1": 1484, "symmetry": "Ag", "relative_intensity": null, "raman_active": true, "kinetic_energy": "C 60%, H 22%, N 17%", "motion": "stretches C–N"}, {"frequency_cm-1": 1486, "symmetry": "Au", "relative_intensity": 18, "raman_active": false, "kinetic_energy": "C 60%, H 23%, N 17%", "motion": "stretches C–N"}, {"frequency_cm-1": 1505, "symmetry": "Ag", "relative_intensity": null, "raman_active": true, "kinetic_energy": "C 62%, H 21%, N 16%"}, {"frequency_cm-1": 1505, "symmetry": "Au", "relative_intensity": 9, "raman_active": false, "kinetic_energy": "C 58%, H 22%, N 18%"}, {"frequency_cm-1": 1564, "symmetry": "Ag", "relative_intensity": null, "raman_active": true, "kinetic_energy": "C 70%, H 15%", "motion": "stretches C–C"}, {"frequency_cm-1": 1564, "symmetry": "Au", "relative_intensity": 3, "raman_active": false, "kinetic_energy": "C 70%, H 15%", "motion": "stretches C–C"}, {"frequency_cm-1": 1569, "symmetry": "Au", "relative_intensity": 5, "raman_active": false, "kinetic_energy": "C 67%, N 17%, H 15%"}, {"frequency_cm-1": 1570, "symmetry": "Ag", "relative_intensity": null, "raman_active": true, "kinetic_energy": "C 68%, N 17%, H 15%"}, {"frequency_cm-1": 3223, "symmetry": "Au", "relative_intensity": 25, "raman_active": false, "kinetic_energy": "H 91%", "motion": "stretches C–H"}, {"frequency_cm-1": 3224, "symmetry": "Ag", "relative_intensity": null, "raman_active": true, "kinetic_energy": "H 91%", "motion": "stretches C–H"}, {"frequency_cm-1": 3230, "symmetry": "Ag", "relative_intensity": null, "raman_active": true, "kinetic_energy": "H 91%", "motion": "stretches C–H"}, {"frequency_cm-1": 3233, "symmetry": "Au", "relative_intensity": 12, "raman_active": false, "kinetic_energy": "H 91%", "motion": "stretches C–H"}, {"frequency_cm-1": 3243, "symmetry": "Ag", "relative_intensity": null, "raman_active": true, "kinetic_energy": "H 91%", "motion": "stretches C–H"}, {"frequency_cm-1": 3243, "symmetry": "Au", "relative_intensity": 17, "raman_active": false, "kinetic_energy": "H 91%", "motion": "stretches C–H"}, {"frequency_cm-1": 3259, "symmetry": "Au", "relative_intensity": 5, "raman_active": false, "kinetic_energy": "H 90%", "motion": "stretches C–H"}, {"frequency_cm-1": 3262, "symmetry": "Ag", "relative_intensity": null, "raman_active": true, "kinetic_energy": "H 90%", "motion": "stretches C–H"}, {"frequency_cm-1": 3267, "symmetry": "Ag", "relative_intensity": null, "raman_active": true, "kinetic_energy": "H 91%", "motion": "stretches C–H"}, {"frequency_cm-1": 3267, "symmetry": "Au", "relative_intensity": 6, "raman_active": false, "kinetic_energy": "H 91%", "motion": "stretches C–H"}, {"frequency_cm-1": 3271, "symmetry": "Ag", "relative_intensity": null, "raman_active": true, "kinetic_energy": "H 90%", "motion": "stretches C–H"}, {"frequency_cm-1": 3272, "symmetry": "Au", "relative_intensity": 9, "raman_active": false, "kinetic_energy": "H 91%", "motion": "stretches C–H"}]}, "ground_state": {"method": "r²SCAN+rVV10", "program": "dft", "energy_above_hull_meV_per_atom": 444, "magnetic_order": "none"}, "notes_on_the_results": {"notes": ["The second strongest line, at 1444 cm⁻¹, is 81% as strong as the strongest, so a small error could make them change places.", "The Born charges, as means over directions and each element's atoms, are 2.55 for Zn, 0.14 for C, −1.12 for O, −0.33 for N, 0.24 for H and 3.65 for S. A line's dipole needn't follow from the mean Born charges, since their principal values run from −0.35 to 1.33 for C, from −2.30 to −0.36 for O, from −2.29 to 3.01 for N and from 2.76 to 4.69 for S."]}, "run_times": {"this_property": ["r²SCAN+rVV10 finite-difference Γ-point phonons with their ground state (47 atoms, 24 k-points): 22 min on 16 vCPUs (Intel Xeon).", "r²SCAN DFPT permittivity and Born charges with their ground state (47 atoms, 24 k-points, further k-points of its own for the field's response): 32 s on 16 vCPUs (Intel Xeon).", "Together these used 6.1 vCPU-hours."]}}